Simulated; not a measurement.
{"formula": "NbCoNiAl", "space_group": "F-43m", "property": "magnetic moments under pressure", "method": {"name": "r²SCAN, from cells of slightly less and more volume with the shape and atoms relaxed, at 0 K", "program": "dft", "known_error": "In our tests of r²SCAN on three strongly magnetic metals, the net moment's fall with pressure was within 12% of the measured one in two of them, but three times too small in YFe₂, and in 29 crystals whose d ln m/d ln V was 1 or more, another meta-GGA found no magnetic order in half, and typically differed by a factor of two in the rest."}, "notes": ["The remaining notes are on the crystal's structure and ground state.", "r²SCAN puts the magnetic metals Cr, Fe and Co too low in energy beside many of their compounds, so one that has been made can seem unstable, most of all where that element is among its competing phases.", "r²SCAN can give a metal moments that are too large, or that the real one lacks, and can choose the wrong order."], "caution": "The crystal's structure or ground state is in some doubt; see the notes after the results.", "values": {"log_moment_slope_with_log_volume": 0.99, "hydrostatic_bulk_modulus_GPa": 189}, "structure": {"cell": {"a": 5.961}, "sites": [["Nb", "4a", 0, 0, 0], ["Co", "4c", 0.25, 0.25, 0.25], ["Ni", "4d", 0.75, 0.75, 0.75], ["Al", "4b", 0.5, 0.5, 0.5]], "relaxed_in": "r²SCAN", "starting_structure": "a calculated one from the Open Quantum Materials Database"}, "ground_state": {"method": "r²SCAN", "program": "dft", "energy_above_hull_meV_per_atom": 52, "magnetic_order": "antiferromagnetic"}, "notes_on_the_results": {"notes": ["With 2% less and more volume (steps of 0.02 in ln V), and the shape and atoms relaxed, in the same magnetic order, the pressure changes by +3.94 and −3.61 GPa, which is a bulk modulus of 189 GPa.", "The integral of the spin density's size, which is 0.48 μB per atom, changes by −2.04% when squeezed and by +1.91% when stretched, so d ln m/d ln V is 0.99.", "The remaining notes are on the crystal's structure and ground state.", "In its magnetic order, a distortion strains the crystal by up to 0.4% and shifts atoms by up to 0.02 Å, which is averaged out in the structure that is given."]}, "run_times": {"this_property": ["r²SCAN relaxation in a fixed cell, 5 runs (8 atoms, 864 k-points, spin-polarised): from 11 s (1 step) to 36 s (4 steps) on 16 vCPUs, summing to 1.8 min."]}}